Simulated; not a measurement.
{"series": "the step X• + HCl → X–Cl + H (X is the site's own atom), at the dangling bonds in a stack of SiO₂ on relaxed Si₀.₇₅Ge₀.₂₅(001)", "what_changes": "the site", "about": "These values are gathered from the members' own records, and the series may have further members that aren't given here. A pair of members is compared in the methods that have both. The methods disagree on it if two put it in opposite orders, each by more than any stated margin, and it's otherwise too close to tell if one is within that margin. Signs are counted likewise. A percentage is null where the mean size is within the margin. Agreement between methods doesn't show that they're right.", "quantities": [{"quantity": "the barrier from the start, in eV", "methods_and_checks": ["Plane-wave PAW DFT, with waves that fade out about a cutoff of 510 eV and end at 561, the one k-point (¼, ¼, ¼) and 0.01 eV of Gaussian smearing. A learned potential proposed each route, and r²SCAN and HSE06 each relaxed its ends and its elastic band, unless a member's note says otherwise. The other hybrids are single points on HSE06's path, and the other functionals on r²SCAN's. Each member has its own lowest route, so the partner atoms can differ, as well as what the series changes. A route has a start and an end. Each is this route's own local minimum, with the reactants or the products side by side, and their lowest form can lie well under it. A site alone was relaxed once from the clean stack's structure, with no search for lower forms. Against 10 measured activation energies of H₂'s reaction with dangling bonds and of the H's loss, with zero-point terms, HSE06 was 0.35 eV off on average (16% of their size). That missed our marks, but beat predicting no change between like cases. The others' mean misses were: HISS 0.36 eV (17%), r²SCAN 0.39 eV (18%). At the Si and Ge of a channel, its barriers counted from H₂ in the gas were on average 0.33 eV too low (21%), and its energies to free an H atom 0.48 eV too high (18%). Some of the measured barriers count from H₂ dissolved in the oxide, which could move that first error by 0.1 eV (6%) either way. Those are all in Si, SiGe, SiC or SiO₂, and no other material's, passivant's or step's energy was checked. On SiO₂ on relaxed Si₀.₇₅Ge₀.₂₅(001): The alloy's order has two planes of pure Si and two of half Ge in turn, which a trend with depth will follow."], "members": [{"member": "a dangling bond on Ge, backed by three Si, at H112, 0.5 Å into the Si₀.₇₅Ge₀.₂₅ from interface 2, relaxed Si₀.₇₅Ge₀.₂₅(001) under SiO₂", "note": "In HSE06 and r²SCAN the H that is given off ends bonded to Ge5 and Si13, and not as a free atom.", "HSE06": 0.95, "HISS": 1.03, "LC-ωPBE": 1.19, "r²SCAN": 0.82, "r²SCAN+rVV10": 0.82, "RPBE": 0.83}, {"member": "a dangling bond on Ge, backed by two Si and one Ge, at H106, 0.9 Å into the Si₀.₇₅Ge₀.₂₅ from interface 1, relaxed Si₀.₇₅Ge₀.₂₅(001) under SiO₂", "note": "In HSE06 and r²SCAN the H that is given off ends bonded to Ge91 and Ge102, and not as a free atom. In HSE06 and r²SCAN the program warned that an end may lie above its minimum, which would make the barrier from it too low. In HSE06 the path from the start has to climb at least 0.87 eV out of a well past the top, which is more than its barrier. So no rate is given that way. In HSE06 the path passes a well of at least 0.87 eV, so it is more than one step, and only one of its tops was climbed. In HSE06 the path dips at least 0.56 eV under its start on that side of the top, so the barrier from that dip is higher. In HSE06 the path dips at least 0.67 eV under its end on that side of the top, so the barrier from that dip is higher. In r²SCAN the path from the start has to climb at least 0.85 eV out of a well past the top, which is more than its barrier. So no rate is given that way. In r²SCAN the path passes a well of at least 0.85 eV, so it is more than one step, and only one of its tops was climbed. In r²SCAN the path dips at least 0.54 eV under its start on that side of the top, so the barrier from that dip is higher. In r²SCAN the path dips at least 0.61 eV under its end on that side of the top, so the barrier from that dip is higher. In r²SCAN another route's end, with the products placed otherwise, lies 0.78 eV under this one's, so the barrier from there is that much higher.", "HSE06": 0.44, "HISS": 0.42, "LC-ωPBE": 0.46, "r²SCAN": 0.21, "r²SCAN+rVV10": 0.22, "RPBE": 0.18}], "agreement": {"margin": 0.05, "all methods": {"on_each_member's_sign": {"agree": 2, "disagree": 0}, "on_each_pair's_order": {"agree": 1, "disagree": 0}}, "HISS against HSE06": {"on_each_member's_sign": {"agree": 2, "disagree": 0}, "on_each_pair's_order": {"agree": 1, "disagree": 0}, "mean_difference": 0.03, "mean_absolute_difference_as_percent_of_the_mean_size": 7.2, "mean_absolute_difference_in_changes_between_members_as_percent_of_their_mean_size": 19.6}, "LC-ωPBE against HSE06": {"on_each_member's_sign": {"agree": 2, "disagree": 0}, "on_each_pair's_order": {"agree": 1, "disagree": 0}, "mean_difference": 0.13, "mean_absolute_difference_as_percent_of_the_mean_size": 18.7, "mean_absolute_difference_in_changes_between_members_as_percent_of_their_mean_size": 43.1}, "r²SCAN against HSE06": {"on_each_member's_sign": {"agree": 2, "disagree": 0}, "on_each_pair's_order": {"agree": 1, "disagree": 0}, "mean_difference": -0.18, "mean_absolute_difference_as_percent_of_the_mean_size": 25.9, "mean_absolute_difference_in_changes_between_members_as_percent_of_their_mean_size": 19.6}, "r²SCAN+rVV10 against HSE06": {"on_each_member's_sign": {"agree": 2, "disagree": 0}, "on_each_pair's_order": {"agree": 1, "disagree": 0}, "mean_difference": -0.175, "mean_absolute_difference_as_percent_of_the_mean_size": 25.2, "mean_absolute_difference_in_changes_between_members_as_percent_of_their_mean_size": 17.6}, "RPBE against HSE06": {"on_each_member's_sign": {"agree": 2, "disagree": 0}, "on_each_pair's_order": {"agree": 1, "disagree": 0}, "mean_difference": -0.19, "mean_absolute_difference_as_percent_of_the_mean_size": 27.3, "mean_absolute_difference_in_changes_between_members_as_percent_of_their_mean_size": 27.5}}}, {"quantity": "the reverse barrier, in eV", "methods_and_checks": ["Plane-wave PAW DFT, with waves that fade out about a cutoff of 510 eV and end at 561, the one k-point (¼, ¼, ¼) and 0.01 eV of Gaussian smearing. A learned potential proposed each route, and r²SCAN and HSE06 each relaxed its ends and its elastic band, unless a member's note says otherwise. The other hybrids are single points on HSE06's path, and the other functionals on r²SCAN's. Each member has its own lowest route, so the partner atoms can differ, as well as what the series changes. A route has a start and an end. Each is this route's own local minimum, with the reactants or the products side by side, and their lowest form can lie well under it. A site alone was relaxed once from the clean stack's structure, with no search for lower forms. Against 10 measured activation energies of H₂'s reaction with dangling bonds and of the H's loss, with zero-point terms, HSE06 was 0.35 eV off on average (16% of their size). That missed our marks, but beat predicting no change between like cases. The others' mean misses were: HISS 0.36 eV (17%), r²SCAN 0.39 eV (18%). At the Si and Ge of a channel, its barriers counted from H₂ in the gas were on average 0.33 eV too low (21%), and its energies to free an H atom 0.48 eV too high (18%). Some of the measured barriers count from H₂ dissolved in the oxide, which could move that first error by 0.1 eV (6%) either way. Those are all in Si, SiGe, SiC or SiO₂, and no other material's, passivant's or step's energy was checked. On SiO₂ on relaxed Si₀.₇₅Ge₀.₂₅(001): The alloy's order has two planes of pure Si and two of half Ge in turn, which a trend with depth will follow."], "members": [{"member": "a dangling bond on Ge, backed by three Si, at H112, 0.5 Å into the Si₀.₇₅Ge₀.₂₅ from interface 2, relaxed Si₀.₇₅Ge₀.₂₅(001) under SiO₂", "note": "In HSE06 and r²SCAN the H that is given off ends bonded to Ge5 and Si13, and not as a free atom.", "HSE06": 0.84, "HISS": 0.91, "LC-ωPBE": 0.95, "r²SCAN": 0.74, "r²SCAN+rVV10": 0.71, "RPBE": 0.66}, {"member": "a dangling bond on Ge, backed by two Si and one Ge, at H106, 0.9 Å into the Si₀.₇₅Ge₀.₂₅ from interface 1, relaxed Si₀.₇₅Ge₀.₂₅(001) under SiO₂", "note": "In HSE06 and r²SCAN the H that is given off ends bonded to Ge91 and Ge102, and not as a free atom. In HSE06 and r²SCAN the program warned that an end may lie above its minimum, which would make the barrier from it too low. In HSE06 the path from the start has to climb at least 0.87 eV out of a well past the top, which is more than its barrier. So no rate is given that way. In HSE06 the path passes a well of at least 0.87 eV, so it is more than one step, and only one of its tops was climbed. In HSE06 the path dips at least 0.56 eV under its start on that side of the top, so the barrier from that dip is higher. In HSE06 the path dips at least 0.67 eV under its end on that side of the top, so the barrier from that dip is higher. In r²SCAN the path from the start has to climb at least 0.85 eV out of a well past the top, which is more than its barrier. So no rate is given that way. In r²SCAN the path passes a well of at least 0.85 eV, so it is more than one step, and only one of its tops was climbed. In r²SCAN the path dips at least 0.54 eV under its start on that side of the top, so the barrier from that dip is higher. In r²SCAN the path dips at least 0.61 eV under its end on that side of the top, so the barrier from that dip is higher. In r²SCAN another route's end, with the products placed otherwise, lies 0.78 eV under this one's, so the barrier from there is that much higher.", "HSE06": 0.63, "HISS": 0.7, "LC-ωPBE": 0.68, "r²SCAN": 0.48, "r²SCAN+rVV10": 0.46, "RPBE": 0.29}], "agreement": {"margin": 0.05, "all methods": {"on_each_member's_sign": {"agree": 2, "disagree": 0}, "on_each_pair's_order": {"agree": 1, "disagree": 0}}, "HISS against HSE06": {"on_each_member's_sign": {"agree": 2, "disagree": 0}, "on_each_pair's_order": {"agree": 1, "disagree": 0}, "mean_difference": 0.07, "mean_absolute_difference_as_percent_of_the_mean_size": 9.5, "mean_absolute_difference_in_changes_between_members_as_percent_of_their_mean_size": 0.0}, "LC-ωPBE against HSE06": {"on_each_member's_sign": {"agree": 2, "disagree": 0}, "on_each_pair's_order": {"agree": 1, "disagree": 0}, "mean_difference": 0.08, "mean_absolute_difference_as_percent_of_the_mean_size": 10.9, "mean_absolute_difference_in_changes_between_members_as_percent_of_their_mean_size": 28.6}, "r²SCAN against HSE06": {"on_each_member's_sign": {"agree": 2, "disagree": 0}, "on_each_pair's_order": {"agree": 1, "disagree": 0}, "mean_difference": -0.125, "mean_absolute_difference_as_percent_of_the_mean_size": 17.0, "mean_absolute_difference_in_changes_between_members_as_percent_of_their_mean_size": 23.8}, "r²SCAN+rVV10 against HSE06": {"on_each_member's_sign": {"agree": 2, "disagree": 0}, "on_each_pair's_order": {"agree": 1, "disagree": 0}, "mean_difference": -0.15, "mean_absolute_difference_as_percent_of_the_mean_size": 20.4, "mean_absolute_difference_in_changes_between_members_as_percent_of_their_mean_size": 19.0}, "RPBE against HSE06": {"on_each_member's_sign": {"agree": 2, "disagree": 0}, "on_each_pair's_order": {"agree": 1, "disagree": 0}, "mean_difference": -0.26, "mean_absolute_difference_as_percent_of_the_mean_size": 35.4, "mean_absolute_difference_in_changes_between_members_as_percent_of_their_mean_size": 76.2}}}, {"quantity": "the reaction energy, in eV", "methods_and_checks": ["Plane-wave PAW DFT, with waves that fade out about a cutoff of 510 eV and end at 561, the one k-point (¼, ¼, ¼) and 0.01 eV of Gaussian smearing. A learned potential proposed each route, and r²SCAN and HSE06 each relaxed its ends and its elastic band, unless a member's note says otherwise. The other hybrids are single points on HSE06's path, and the other functionals on r²SCAN's. Each member has its own lowest route, so the partner atoms can differ, as well as what the series changes. A route has a start and an end. Each is this route's own local minimum, with the reactants or the products side by side, and their lowest form can lie well under it. A site alone was relaxed once from the clean stack's structure, with no search for lower forms. Against 10 measured activation energies of H₂'s reaction with dangling bonds and of the H's loss, with zero-point terms, HSE06 was 0.35 eV off on average (16% of their size). That missed our marks, but beat predicting no change between like cases. The others' mean misses were: HISS 0.36 eV (17%), r²SCAN 0.39 eV (18%). At the Si and Ge of a channel, its barriers counted from H₂ in the gas were on average 0.33 eV too low (21%), and its energies to free an H atom 0.48 eV too high (18%). Some of the measured barriers count from H₂ dissolved in the oxide, which could move that first error by 0.1 eV (6%) either way. Those are all in Si, SiGe, SiC or SiO₂, and no other material's, passivant's or step's energy was checked. On SiO₂ on relaxed Si₀.₇₅Ge₀.₂₅(001): The alloy's order has two planes of pure Si and two of half Ge in turn, which a trend with depth will follow."], "members": [{"member": "a dangling bond on Ge, backed by three Si, at H112, 0.5 Å into the Si₀.₇₅Ge₀.₂₅ from interface 2, relaxed Si₀.₇₅Ge₀.₂₅(001) under SiO₂", "note": "In HSE06 and r²SCAN the H that is given off ends bonded to Ge5 and Si13, and not as a free atom.", "HSE06": 0.12, "HISS": 0.12, "LC-ωPBE": 0.25, "r²SCAN": 0.08, "r²SCAN+rVV10": 0.1, "RPBE": 0.18}, {"member": "a dangling bond on Ge, backed by two Si and one Ge, at H106, 0.9 Å into the Si₀.₇₅Ge₀.₂₅ from interface 1, relaxed Si₀.₇₅Ge₀.₂₅(001) under SiO₂", "note": "In HSE06 and r²SCAN the H that is given off ends bonded to Ge91 and Ge102, and not as a free atom. In HSE06 and r²SCAN the program warned that an end may lie above its minimum, which would make the barrier from it too low. In HSE06 the path from the start has to climb at least 0.87 eV out of a well past the top, which is more than its barrier. So no rate is given that way. In HSE06 the path passes a well of at least 0.87 eV, so it is more than one step, and only one of its tops was climbed. In HSE06 the path dips at least 0.56 eV under its start on that side of the top, so the barrier from that dip is higher. In HSE06 the path dips at least 0.67 eV under its end on that side of the top, so the barrier from that dip is higher. In r²SCAN the path from the start has to climb at least 0.85 eV out of a well past the top, which is more than its barrier. So no rate is given that way. In r²SCAN the path passes a well of at least 0.85 eV, so it is more than one step, and only one of its tops was climbed. In r²SCAN the path dips at least 0.54 eV under its start on that side of the top, so the barrier from that dip is higher. In r²SCAN the path dips at least 0.61 eV under its end on that side of the top, so the barrier from that dip is higher. In r²SCAN another route's end, with the products placed otherwise, lies 0.78 eV under this one's, so the barrier from there is that much higher.", "HSE06": -0.2, "HISS": -0.28, "LC-ωPBE": -0.22, "r²SCAN": -0.27, "r²SCAN+rVV10": -0.24, "RPBE": -0.11}], "agreement": {"margin": 0.05, "all methods": {"on_each_member's_sign": {"agree": 2, "disagree": 0}, "on_each_pair's_order": {"agree": 1, "disagree": 0}}, "HISS against HSE06": {"on_each_member's_sign": {"agree": 2, "disagree": 0}, "on_each_pair's_order": {"agree": 1, "disagree": 0}, "mean_difference": -0.04, "mean_absolute_difference_as_percent_of_the_mean_size": 25.0, "mean_absolute_difference_in_changes_between_members_as_percent_of_their_mean_size": 25.0}, "LC-ωPBE against HSE06": {"on_each_member's_sign": {"agree": 2, "disagree": 0}, "on_each_pair's_order": {"agree": 1, "disagree": 0}, "mean_difference": 0.055, "mean_absolute_difference_as_percent_of_the_mean_size": 46.9, "mean_absolute_difference_in_changes_between_members_as_percent_of_their_mean_size": 46.9}, "r²SCAN against HSE06": {"on_each_member's_sign": {"agree": 2, "disagree": 0}, "on_each_pair's_order": {"agree": 1, "disagree": 0}, "mean_difference": -0.055, "mean_absolute_difference_as_percent_of_the_mean_size": 34.4, "mean_absolute_difference_in_changes_between_members_as_percent_of_their_mean_size": 9.4}, "r²SCAN+rVV10 against HSE06": {"on_each_member's_sign": {"agree": 2, "disagree": 0}, "on_each_pair's_order": {"agree": 1, "disagree": 0}, "mean_difference": -0.03, "mean_absolute_difference_as_percent_of_the_mean_size": 18.7, "mean_absolute_difference_in_changes_between_members_as_percent_of_their_mean_size": 6.2}, "RPBE against HSE06": {"on_each_member's_sign": {"agree": 2, "disagree": 0}, "on_each_pair's_order": {"agree": 1, "disagree": 0}, "mean_difference": 0.075, "mean_absolute_difference_as_percent_of_the_mean_size": 46.9, "mean_absolute_difference_in_changes_between_members_as_percent_of_their_mean_size": 9.4}}}, {"quantity": "the top's height over the separated reactants, with the site neutral, any molecule in the gas and any carrier at the band edge of Si₀.₇₅Ge₀.₂₅, in eV", "methods_and_checks": ["Plane-wave PAW DFT, with waves that fade out about a cutoff of 510 eV and end at 561, the one k-point (¼, ¼, ¼) and 0.01 eV of Gaussian smearing. A learned potential proposed each route, and r²SCAN and HSE06 each relaxed its ends and its elastic band, unless a member's note says otherwise. The other hybrids are single points on HSE06's path, and the other functionals on r²SCAN's. Each member has its own lowest route, so the partner atoms can differ, as well as what the series changes. A route has a start and an end. Each is this route's own local minimum, with the reactants or the products side by side, and their lowest form can lie well under it. A site alone was relaxed once from the clean stack's structure, with no search for lower forms. Against 10 measured activation energies of H₂'s reaction with dangling bonds and of the H's loss, with zero-point terms, HSE06 was 0.35 eV off on average (16% of their size). That missed our marks, but beat predicting no change between like cases. The others' mean misses were: HISS 0.36 eV (17%), r²SCAN 0.39 eV (18%). At the Si and Ge of a channel, its barriers counted from H₂ in the gas were on average 0.33 eV too low (21%), and its energies to free an H atom 0.48 eV too high (18%). Some of the measured barriers count from H₂ dissolved in the oxide, which could move that first error by 0.1 eV (6%) either way. Those are all in Si, SiGe, SiC or SiO₂, and no other material's, passivant's or step's energy was checked. On SiO₂ on relaxed Si₀.₇₅Ge₀.₂₅(001): The alloy's order has two planes of pure Si and two of half Ge in turn, which a trend with depth will follow."], "members": [{"member": "a dangling bond on Ge, backed by three Si, at H112, 0.5 Å into the Si₀.₇₅Ge₀.₂₅ from interface 2, relaxed Si₀.₇₅Ge₀.₂₅(001) under SiO₂", "note": "In HSE06 and r²SCAN the H that is given off ends bonded to Ge5 and Si13, and not as a free atom.", "HSE06": 1.16, "HISS": 1.18, "LC-ωPBE": 1.38, "r²SCAN": 0.81, "r²SCAN+rVV10": 0.53, "RPBE": 1.4}, {"member": "a dangling bond on Ge, backed by two Si and one Ge, at H106, 0.9 Å into the Si₀.₇₅Ge₀.₂₅ from interface 1, relaxed Si₀.₇₅Ge₀.₂₅(001) under SiO₂", "note": "In HSE06 and r²SCAN the H that is given off ends bonded to Ge91 and Ge102, and not as a free atom. In HSE06 and r²SCAN the program warned that an end may lie above its minimum, which would make the barrier from it too low. In HSE06 the path from the start has to climb at least 0.87 eV out of a well past the top, which is more than its barrier. So no rate is given that way. In HSE06 the path passes a well of at least 0.87 eV, so it is more than one step, and only one of its tops was climbed. In HSE06 the path dips at least 0.56 eV under its start on that side of the top, so the barrier from that dip is higher. In HSE06 the path dips at least 0.67 eV under its end on that side of the top, so the barrier from that dip is higher. In r²SCAN the path from the start has to climb at least 0.85 eV out of a well past the top, which is more than its barrier. So no rate is given that way. In r²SCAN the path passes a well of at least 0.85 eV, so it is more than one step, and only one of its tops was climbed. In r²SCAN the path dips at least 0.54 eV under its start on that side of the top, so the barrier from that dip is higher. In r²SCAN the path dips at least 0.61 eV under its end on that side of the top, so the barrier from that dip is higher. In r²SCAN another route's end, with the products placed otherwise, lies 0.78 eV under this one's, so the barrier from there is that much higher.", "HSE06": 1.48, "HISS": 1.46, "LC-ωPBE": 1.56, "r²SCAN": 1.04, "r²SCAN+rVV10": 0.75, "RPBE": 1.75}], "agreement": {"margin": 0.05, "all methods": {"on_each_member's_sign": {"agree": 2, "disagree": 0}, "on_each_pair's_order": {"agree": 1, "disagree": 0}}, "HISS against HSE06": {"on_each_member's_sign": {"agree": 2, "disagree": 0}, "on_each_pair's_order": {"agree": 1, "disagree": 0}, "mean_difference": 0.0, "mean_absolute_difference_as_percent_of_the_mean_size": 1.5, "mean_absolute_difference_in_changes_between_members_as_percent_of_their_mean_size": 12.5}, "LC-ωPBE against HSE06": {"on_each_member's_sign": {"agree": 2, "disagree": 0}, "on_each_pair's_order": {"agree": 1, "disagree": 0}, "mean_difference": 0.15, "mean_absolute_difference_as_percent_of_the_mean_size": 11.4, "mean_absolute_difference_in_changes_between_members_as_percent_of_their_mean_size": 43.7}, "r²SCAN against HSE06": {"on_each_member's_sign": {"agree": 2, "disagree": 0}, "on_each_pair's_order": {"agree": 1, "disagree": 0}, "mean_difference": -0.395, "mean_absolute_difference_as_percent_of_the_mean_size": 29.9, "mean_absolute_difference_in_changes_between_members_as_percent_of_their_mean_size": 28.1}, "r²SCAN+rVV10 against HSE06": {"on_each_member's_sign": {"agree": 2, "disagree": 0}, "on_each_pair's_order": {"agree": 1, "disagree": 0}, "mean_difference": -0.68, "mean_absolute_difference_as_percent_of_the_mean_size": 51.5, "mean_absolute_difference_in_changes_between_members_as_percent_of_their_mean_size": 31.3}, "RPBE against HSE06": {"on_each_member's_sign": {"agree": 2, "disagree": 0}, "on_each_pair's_order": {"agree": 1, "disagree": 0}, "mean_difference": 0.255, "mean_absolute_difference_as_percent_of_the_mean_size": 19.3, "mean_absolute_difference_in_changes_between_members_as_percent_of_their_mean_size": 9.4}}}, {"quantity": "the reaction energy between the separated reactants and products, in eV", "methods_and_checks": ["Plane-wave PAW DFT, with waves that fade out about a cutoff of 510 eV and end at 561, the one k-point (¼, ¼, ¼) and 0.01 eV of Gaussian smearing. A learned potential proposed each route, and r²SCAN and HSE06 each relaxed its ends and its elastic band, unless a member's note says otherwise. The other hybrids are single points on HSE06's path, and the other functionals on r²SCAN's. Each member has its own lowest route, so the partner atoms can differ, as well as what the series changes. A route has a start and an end. Each is this route's own local minimum, with the reactants or the products side by side, and their lowest form can lie well under it. A site alone was relaxed once from the clean stack's structure, with no search for lower forms. Against 10 measured activation energies of H₂'s reaction with dangling bonds and of the H's loss, with zero-point terms, HSE06 was 0.35 eV off on average (16% of their size). That missed our marks, but beat predicting no change between like cases. The others' mean misses were: HISS 0.36 eV (17%), r²SCAN 0.39 eV (18%). At the Si and Ge of a channel, its barriers counted from H₂ in the gas were on average 0.33 eV too low (21%), and its energies to free an H atom 0.48 eV too high (18%). Some of the measured barriers count from H₂ dissolved in the oxide, which could move that first error by 0.1 eV (6%) either way. Those are all in Si, SiGe, SiC or SiO₂, and no other material's, passivant's or step's energy was checked. On SiO₂ on relaxed Si₀.₇₅Ge₀.₂₅(001): The alloy's order has two planes of pure Si and two of half Ge in turn, which a trend with depth will follow."], "members": [{"member": "a dangling bond on Ge, backed by three Si, at H112, 0.5 Å into the Si₀.₇₅Ge₀.₂₅ from interface 2, relaxed Si₀.₇₅Ge₀.₂₅(001) under SiO₂", "note": "In HSE06 and r²SCAN the H that is given off ends bonded to Ge5 and Si13, and not as a free atom.", "HSE06": 1.38, "HISS": 1.29, "LC-ωPBE": 1.32, "r²SCAN": 1.3, "r²SCAN+rVV10": 1.09, "RPBE": 1.76}, {"member": "a dangling bond on Ge, backed by two Si and one Ge, at H106, 0.9 Å into the Si₀.₇₅Ge₀.₂₅ from interface 1, relaxed Si₀.₇₅Ge₀.₂₅(001) under SiO₂", "note": "In HSE06 and r²SCAN the H that is given off ends bonded to Ge91 and Ge102, and not as a free atom. In HSE06 and r²SCAN the program warned that an end may lie above its minimum, which would make the barrier from it too low. In HSE06 the path from the start has to climb at least 0.87 eV out of a well past the top, which is more than its barrier. So no rate is given that way. In HSE06 the path passes a well of at least 0.87 eV, so it is more than one step, and only one of its tops was climbed. In HSE06 the path dips at least 0.56 eV under its start on that side of the top, so the barrier from that dip is higher. In HSE06 the path dips at least 0.67 eV under its end on that side of the top, so the barrier from that dip is higher. In r²SCAN the path from the start has to climb at least 0.85 eV out of a well past the top, which is more than its barrier. So no rate is given that way. In r²SCAN the path passes a well of at least 0.85 eV, so it is more than one step, and only one of its tops was climbed. In r²SCAN the path dips at least 0.54 eV under its start on that side of the top, so the barrier from that dip is higher. In r²SCAN the path dips at least 0.61 eV under its end on that side of the top, so the barrier from that dip is higher. In r²SCAN another route's end, with the products placed otherwise, lies 0.78 eV under this one's, so the barrier from there is that much higher.", "HSE06": 1.27, "HISS": 1.14, "LC-ωPBE": 1.13, "r²SCAN": 1.16, "r²SCAN+rVV10": 0.93, "RPBE": 1.81}], "agreement": {"margin": 0.05, "all methods": {"on_each_member's_sign": {"agree": 2, "disagree": 0}, "on_each_pair's_order": {"agree": 0, "disagree": 0, "too_close_to_tell": 1}}, "HISS against HSE06": {"on_each_member's_sign": {"agree": 2, "disagree": 0}, "on_each_pair's_order": {"agree": 1, "disagree": 0}, "mean_difference": -0.11, "mean_absolute_difference_as_percent_of_the_mean_size": 8.3, "mean_absolute_difference_in_changes_between_members_as_percent_of_their_mean_size": 36.4}, "LC-ωPBE against HSE06": {"on_each_member's_sign": {"agree": 2, "disagree": 0}, "on_each_pair's_order": {"agree": 1, "disagree": 0}, "mean_difference": -0.1, "mean_absolute_difference_as_percent_of_the_mean_size": 7.5, "mean_absolute_difference_in_changes_between_members_as_percent_of_their_mean_size": 72.7}, "r²SCAN against HSE06": {"on_each_member's_sign": {"agree": 2, "disagree": 0}, "on_each_pair's_order": {"agree": 1, "disagree": 0}, "mean_difference": -0.095, "mean_absolute_difference_as_percent_of_the_mean_size": 7.2, "mean_absolute_difference_in_changes_between_members_as_percent_of_their_mean_size": 27.3}, "r²SCAN+rVV10 against HSE06": {"on_each_member's_sign": {"agree": 2, "disagree": 0}, "on_each_pair's_order": {"agree": 1, "disagree": 0}, "mean_difference": -0.315, "mean_absolute_difference_as_percent_of_the_mean_size": 23.8, "mean_absolute_difference_in_changes_between_members_as_percent_of_their_mean_size": 45.5}, "RPBE against HSE06": {"on_each_member's_sign": {"agree": 2, "disagree": 0}, "on_each_pair's_order": {"agree": 0, "disagree": 0, "too_close_to_tell": 1}, "mean_difference": 0.46, "mean_absolute_difference_as_percent_of_the_mean_size": 34.7, "mean_absolute_difference_in_changes_between_members_as_percent_of_their_mean_size": 145.5}}}]}